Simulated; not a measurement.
{"formula": "BiB3O6", "space_group": "Pca2_1", "property": "band gap under pressure", "method": {"name": "r²SCAN, from cells of slightly less and more volume with the shape and atoms relaxed, at 0 K", "program": "dft", "known_error": "In our tests of r²SCAN on nine mostly stiff crystals without moments, the gap's dE/d ln V was on average 1.0 eV from the measured one and its dE/dP 7 meV per GPa, though a soft crystal's error per GPa can be many times that."}, "notes": ["The slopes leave out spin–orbit coupling, which can change them.", "The remaining notes are on the crystal's structure and ground state.", "With spin–orbit coupling a gap in r²SCAN is usually too narrow, so it needn't be nearer the real one than the gap without."], "structure": {"cell": {"a": 18.464, "b": 4.461, "c": 4.288}, "sites": [["Bi", "4a", 0.1622, 0.1548, 0], ["B", "4a", 0.0016, 0.8245, 0.0808], ["B", "4a", 0.0723, 0.6717, 0.5529], ["B", "4a", 0.2128, 0.634, 0.5298], ["O", "4a", 0.0181, 0.8722, 0.7263], ["O", "4a", 0.0602, 0.3617, 0.628], ["O", "4a", 0.0679, 0.7365, 0.2231], ["O", "4a", 0.1458, 0.7572, 0.6621], ["O", "4a", 0.2116, 0.3093, 0.5374], ["O", "4a", 0.2244, 0.7466, 0.2114]], "relaxed_in": "r²SCAN", "starting_structure": "a calculated one from the Materials Project"}, "values": {"gap_slope_with_pressure_meV_per_GPa": 35.5, "gap_slope_with_log_volume_eV": -5.26, "least_direct_gap_slope_with_log_volume_eV": -4.65, "hydrostatic_bulk_modulus_GPa": 148}, "measured": ["Measured on Bi(BO2)3 (C2): bulk modulus 38 GPa (high-pressure powder XRD)."], "ground_state": {"method": "r²SCAN", "program": "dft", "energy_above_hull_meV_per_atom": 0, "band_gap_eV": 4.51, "band_gap_with_spin_orbit_eV": 3.46, "magnetic_order": "none"}, "notes_on_the_results": {"notes": ["With 2% less and more volume (steps of 0.02 in ln V), and the shape and atoms relaxed, the pressure changes by +3.11 and −2.82 GPa, which is a bulk modulus of 148 GPa. Each 1% of volume changes a by 0.33%, b by 0.36% and c by 0.31%.", "The r²SCAN gap changes by +106 meV when squeezed and by −104 meV when stretched, so dE/d ln V is −5.26 eV and dE/dP is 35.5 meV per GPa.", "The least direct gap changes by +94 meV when squeezed and by −92 meV when stretched, so its dE/d ln V is −4.65 eV and its dE/dP is 31.4 meV per GPa.", "The remaining notes are on the crystal's structure and ground state.", "Without spin–orbit coupling, a wide gap in r²SCAN of an oxide of Bi is typically within about 10% of the measured edge of absorption."]}, "run_times": {"this_property": ["r²SCAN relaxation in a fixed cell, 6 runs (40 atoms, 100 k-points): from 50 s (3 steps) to 2.2 min (6 steps) on 16 vCPUs (AMD EPYC), summing to 7.4 min.", "r²SCAN single point with band energies, 3 runs (40 atoms, bands at 44 k-points): from 19 s (24 k-points) to 25 s (30 k-points) on 16 vCPUs (AMD EPYC), summing to 68 s.", "Together these used 2.3 vCPU-hours."]}}